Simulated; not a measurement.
{"formula": "Na3PaF7", "space_group": "Cm", "property": "refractive index and optical absorption", "method": {"name": "r²SCAN by independent particles, moved to HSE06's gap, without excitons, local fields, phonons or spin–orbit coupling", "program": "dft", "known_error": "We have no test on magnets, and in our tests on 54 other crystals with direct gaps over 1.2 eV, it missed the refractive index measured below the gap by 3% on average."}, "notes": ["Spin–orbit coupling, which is left out, splits a partly filled f shell, and may change the gap and this spectrum markedly.", "The onsets share the error of HSE06's gap. We have no test on such magnets, and in our tests on four magnetic dioxides of actinides HSE06 missed the measured gap by 0.3 eV on average.", "Coordinates of k are in the reciprocal axes of the conventional cell.", "The remaining notes are on the crystal's structure and ground state.", "Few compounds of Pa have been made, so a missing competing phase is likelier than usual.", "A partly filled 5f shell has several states in r²SCAN, and a calculation can end in one that is up to 0.1 eV per atom above the lowest, with another gap and another ranking of the magnetic orders.", "r²SCAN puts the filled 5f levels of protactinium too high and the empty ones too low, so the real gap may be much wider than r²SCAN's, as it was by 1.5 to 2 eV in our tests of three dioxides.", "With spin–orbit coupling a gap in r²SCAN is usually too narrow, so it needn't be nearer the real one than the gap without.", "r²SCAN can choose the wrong magnetic order, or give one to a crystal that really has none."], "caution": "Some of these results are doubtful; see the notes after them.", "structure": {"cell": {"a": 7.798, "b": 7.989, "c": 6.58, "beta": 125.06}, "sites": [["Na", "2a", 0, 0, 0], ["Na", "4b", 0.025, 0.2707, 0.5835], ["Pa", "2a", 0.4822, 0, 0.0488], ["F", "2a", 0.1233, 0, 0.7599], ["F", "2a", 0.3583, 0, 0.2868], ["F", "2a", 0.6652, 0, 0.8818], ["F", "4b", 0.1759, 0.3055, 0.3279], ["F", "4b", 0.39, 0.241, 0.8287]], "relaxed_in": "r²SCAN", "starting_structure": "a calculated one from the Alexandria database"}, "values": {"refractive_index_at_long_wavelengths": 1.43, "electronic_permittivity": 2.04, "refractive_index_at_589_nm": 1.44, "refractive_index_at_589_nm_by_polarisation": {"at 15° from a": 1.43, "at 20° from c": 1.44, "along b": 1.44}, "birefringence_at_long_wavelengths": 0.01, "birefringence_at_589_nm": 0.01, "abbe_number": 49, "onset_of_direct_absorption_at_1_per_μm_eV": 3.41, "onset_above_band_gap_eV": 0.44, "onset_of_direct_absorption_at_10_per_μm_eV": 8.83, "direct_absorption_at_589_nm_per_μm": 0, "efficiency_of_an_ideal_solar_cell_0.5_μm_thick_by_direct_absorption_percent": 0.9}, "ground_state": {"method": "r²SCAN", "program": "dft", "energy_above_hull_meV_per_atom": 40, "magnetic_order": "ferromagnetic", "kind_of_order_is_decided_in_this_method": false}, "notes_on_the_results": {"notes": ["Every transition is moved up by 1.71 eV, which makes the least direct gap 3.12 eV, as in HSE06. The band gap in HSE06 is 2.97 eV, and without a phonon or the flip of a spin nothing is absorbed between the two.", "The transition across r²SCAN's least direct gap, at the zone-boundary point k = (0, 1, 0), is forbidden or nearly so: its Kane energy 2|p|²/m is under 0.01 eV. No transition at that point up to 3.0 eV higher has a mean Kane energy of 1 eV.", "Some polarisation reaches 1 per μm at 3.12 eV, and each has done so by 3.53 eV. But they don't all reach it at once until 5.26 eV.", "Up to 10 eV, the mean ε₂, smoothed by 0.1 eV, has peaks of 0.38 at 5.5 eV and 1.3 at 9.4 eV.", "Sunlight (AM1.5G) offers 2.0 mA/cm² above the band gap of 2.97 eV, of which a film 500 nm thick on a mirror, with no reflection at its front, absorbs 0.4 by direct transitions. With only the radiative loss of a perfect absorber with that gap, a film's efficiency would be 0.9%. That is as uncertain as the absorption near the edge.", "The shift exceeds the gap that it corrects, so the strength of the absorption near the edge is uncertain. Where that absorption is strong, the index is uncertain too, even at long wavelengths. In a magnet one shift for all transitions is crude, and those within an ion's own shell, which colour many such crystals, are missing. With Pa, spin–orbit coupling could lower the edge by anything from almost nothing to about 1.2 eV, and no value from this spectrum is corrected for that. If p, d or f levels of Pa form a band edge, spin–orbit coupling mixes them, which can brighten a weak or forbidden transition, though not one that parity forbids, and can shrink the spread between polarisations. r²SCAN misplaces the f levels of Pa, so the transitions from or to them are unreliable.", "The remaining notes are on the crystal's structure and ground state.", "The ground state's moments on protactinium are the spins alone, without the orbital moments that spin–orbit coupling brings. The real moments on protactinium, and their order, may be quite different, or they may vanish.", "The magnetic order is undecided, since the lowest states are too close to rank with confidence."]}, "run_times": {"this_property": ["HSE06 single point with band energies, 2 runs (11 atoms, 45 k-points, bands at 7 k-points, spin-polarised): 2.6 to 3.1 min each on 16 vCPUs (Intel Xeon).", "PBEsol+U single point, 2 runs (11 atoms, 16 k-points, spin-polarised): 9 to 13 s each on 4 vCPUs (Intel Xeon).", "PBEsol+U search for the lowest filling of the orbitals (11 atoms, 16 k-points, spin-polarised, light settings): 24 s on 4 vCPUs (Intel Xeon).", "r²SCAN single point with independent-particle optics, 2 runs (11 atoms, 252 k-points, spin-polarised): 24 s (1 k-point for the optics, 27 empty bands) and 4.6 min (48 empty bands, k·p interpolation between the k-points) on 16 vCPUs.", "Together these used 2.9 vCPU-hours."]}}